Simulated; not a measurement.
{"formula": "Rb3VS4", "space_group": "Pnma", "property": "Bader charges", "method": {"name": "r²SCAN+rVV10, with Bader's analysis of the density", "program": "our DFT code", "known_error": "In our tests on over 100 crystals, our DFT code's and VASP's mean charges of an element differed by 0.01 e in the median, and by about 0.3 e at most, in perchlorates, where our DFT code's match a calculation with all the electrons."}, "notes": ["A Bader charge is not an oxidation state: in a salt it's usually smaller, and in an alloy it also counts how the atoms share the space.", "Our own script averages the atoms' charges, and gives any maximum of the density on a bond between two like atoms of a non-metal or metalloid to those atoms.", "The remaining notes are on the crystal's structure and ground state.", "The gap in r²SCAN+rVV10 is typically 20 to 30% too narrow, by our tests."], "values": {"mean_charges_e": {"Rb": 0.82, "V": 1.62, "S": -1.02}, "mean_basin_volumes_Å3": {"Rb": 27.9, "V": 9.7, "S": 36.1}}, "structure": {"cell": {"a": 9.376, "b": 10.86, "c": 9.349}, "sites": [["Rb", "4c", 0.1463, 0.25, 0.0904], ["Rb", "8d", 0.0462, 0.5412, 0.2922], ["V", "4c", 0.2194, 0.25, 0.518], ["S", "4c", 0.0065, 0.25, 0.4298], ["S", "4c", 0.2056, 0.25, 0.7469], ["S", "8d", 0.1707, 0.5865, 0.9512]], "relaxed_in": "r²SCAN+rVV10", "starting_structure": "a measured one from the Crystallography Open Database"}, "ground_state": {"method": "r²SCAN+rVV10", "program": "our DFT code", "energy_above_hull_meV_per_atom": 0, "magnetic_order": "none"}, "run_times": {"this_property": ["Our DFT code, r²SCAN+rVV10 single point with Bader charges (32 atoms, 54 k-points): 37 s on 16 vCPUs (AMD EPYC)."]}}